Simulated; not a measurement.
{"formula": "Cs3TiBr6", "space_group": "C2/c", "property": "effective masses", "method": {"name": "r²SCAN+U+rVV10 without spin–orbit coupling or phonons, as the bare bands' conductivity masses, averaged over each edge's carriers at 300 K", "program": "The DFT code and BoltzTraP2 26.3.1"}, "notes": ["A carrier's mass is the harmonic mean over directions.", "The distance to the next band is the least at one k-point, among the states within 0.1 eV of the edge.", "A density-of-states mass is that of one band with both spins which would hold as many carriers.", "The moments are held in their order, which a real crystal may have lost at 300 K. Another order, even of nearly the same energy, can halve or double a heavy mass.", "Values are capped at 50 mₑ. A heavier mass is only rough, and the interpolation's noise can make it far too light.", "These masses can depend strongly on the U, and with the same U two codes differed by a quarter in one of our tests. Real carriers in such a crystal may hop as small polarons, which are left out.", "Coordinates of k are in the reciprocal axes of the conventional cell.", "The remaining notes are on the crystal's structure and ground state.", "The crystal's structure is within 0.1 Å of space group R-3c.", "In our tests on five chlorides and bromides, the gap in r²SCAN with a U was up to 1.5 eV too narrow.", "r²SCAN+U+rVV10 can choose the wrong magnetic order, or give one to a crystal that really has none.", "A U can give moments to a compound with one d electron that really has none, as it does the metal SrVO₃, and VO₂, whose ions really pair.", "With a U, an order of the d orbitals can distort a crystal far more than it really does."], "caution": "Some of these results are doubtful; see the notes after them.", "structure": {"cell": {"a": 13.192, "b": 13.16, "c": 9.356, "beta": 90.21}, "sites": [["Cs", "4e", 0, 0.1085, 0.25], ["Cs", "8f", 0.1802, 0.4288, 0.3909], ["Ti", "4c", 0.25, 0.25, 0], ["Br", "8f", 0.079, 0.3412, 0.0564], ["Br", "8f", 0.1461, 0.0912, 0.9205], ["Br", "8f", 0.239, 0.3196, 0.7365]], "relaxed_in": "r²SCAN+U+rVV10 (U = 1.4 eV on Ti)", "starting_structure": "a calculated one from the Alexandria database"}, "values": {"electron_mass_mₑ": "over 50", "electron_masses_by_direction_mₑ": {"at 14° from [10−1]": 36, "along b": "over 50", "at 5° from [101]": "over 50"}, "electron_density_of_states_mass_mₑ": 12, "effective_density_of_conduction_states_at_300_K_per_cm3": 1e+21, "conduction_bottom_at": "zone-boundary point k = (0.5, 0.5, −0.5)", "distance_to_the_next_conduction_band_of_its_spin_eV": 0.0, "distance_to_the_conduction_bottom_of_the_other_spin_eV": 0.65, "hole_mass_mₑ": 17, "hole_masses_by_direction_mₑ": {"along b": 13, "at 11° from [10−1]": 15, "at 8° from [101]": 32}, "hole_density_of_states_mass_mₑ": 5.5, "effective_density_of_valence_states_at_300_K_per_cm3": 3.3e+20, "valence_top_at": "zone-boundary point k = (1, 0, 0)", "distance_to_the_next_valence_band_of_its_spin_eV": 0.0, "distance_to_the_valence_top_of_the_other_spin_eV": 1.02}, "ground_state": {"method": "r²SCAN+U+rVV10", "program": "dft", "energy_above_hull_meV_per_atom": 31, "magnetic_order": "ferromagnetic", "kind_of_order_is_decided_in_this_method": false}, "notes_on_the_results": {"notes": ["The conduction band comes within 0.02 eV of its bottom at the zone-boundary point k = (1, 0, 0) too.", "Electrons, whose edge lies at the zone-boundary point k = (0.5, 0.5, −0.5): 35.5 mₑ at 14° from [10−1], 62 along b and 76 at 5° from [101], with a harmonic mean of 52. Their band comes within 0.02 eV of that edge at the zone-boundary point k = (1, 0, 0), where the gap counts as direct. Their density-of-states mass, that of one band with both spins which would hold as many carriers as all their valleys do, is 11.8 mₑ. At the edge's own wavevector, the next band of its spin lies 0.04 eV higher. Among the states within 0.1 eV of the edge, that vertical distance falls to zero. The other spin's edge lies about 0.65 eV higher.", "A check of the slopes at some points suggests that the interpolation makes the holes about 13% too heavy.", "The remaining notes are on the crystal's structure and ground state.", "The crystal's relaxation began in space group R-3c with 20 atoms in the primitive cell, and didn't keep that symmetry.", "The magnetic order is undecided, since the lowest states are too close to rank with confidence. The spins lie 8.1 Å or more apart and hardly couple, so they would be paramagnetic at all but the lowest temperatures."], "on_the_method": {"known_error": "We have no test on magnets or on bands as narrow as its electrons' and holes', whose masses depend strongly on the functional and the U, and whose real carriers often hop as small polarons."}}, "run_times": {"this_property": ["r²SCAN+U+rVV10 single point with band energies, 5 runs (20 atoms, 48 k-points, spin-polarised): from 45 s (bands at 12 k-points) to 4.3 min (bands at 320 k-points) on 16 vCPUs (Intel Xeon), summing to 11 min.", "BoltzTraP2, band interpolation and Boltzmann transport (20 atoms, 6 bands, 135 irreducible k-points): 2 s on 4 vCPUs (AMD EPYC).", "Together these used 3.0 vCPU-hours."]}}